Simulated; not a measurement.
{"formula": "C12H36Br2P4Tc", "space_group": "I-42m", "property": "magnetic ordering temperature, exchange couplings and magnons", "method": {"name": "r²SCAN+rVV10 fit to collinear orders' energies, with a classical Monte Carlo", "program": "The DFT code and UppASD 6.0.2", "known_error": "On insulators in our tests, it came within a quarter of the measured ordering temperature for 8 of 17, and was mostly too high."}, "notes": ["These values belong to the calculated collinear order, which may well not be the real one, and another order would have others.", "The couplings are from the energies of collinear orders, with the relaxed crystal held. 6 runs were made, in cells of up to 110 atoms. The k-meshes have 24 to 32 points. The order's distortion, which is averaged out of the structure, is left out of these runs too. It lowers the calculated order, so the model can understate that order's stability and its ordering temperature.", "The Curie–Weiss temperature is much rougher than an ordering temperature, and can have the wrong sign where couplings compete.", "With the same couplings, quantum spins S would have mean-field and Curie–Weiss temperatures (S + 1)/S times as large as these classical ones.", "The remaining notes are on the crystal's structure and ground state.", "Without a U, the gap in r²SCAN+rVV10 of a compound with moments on an open d shell can be several times too narrow.", "r²SCAN+rVV10 can choose the wrong magnetic order, or give one to a crystal that really has none."], "caution": "Some of these results are doubtful; see the notes after them.", "values": {"curie_temperature_K": null}, "structure": {"cell": {"a": 9.357, "c": 11.96}, "sites": [["Tc", "2a", 0, 0, 0], ["C", "8i", 0.2338, 0.2338, 0.4138], ["C", "16j", 0.1262, 0.3347, 0.1164], ["P", "8i", 0.1795, 0.1795, 0.0326], ["H", "8i", 0.1549, 0.1549, 0.441], ["H", "16j", 0.05, 0.4006, 0.0714], ["H", "16j", 0.0754, 0.2965, 0.1928], ["H", "16j", 0.1008, 0.2803, 0.6378], ["H", "16j", 0.1813, 0.3141, 0.3621], ["Br", "4e", 0, 0, 0.2187]], "relaxed_in": "r²SCAN+rVV10", "starting_structure": "a measured one from the Crystallography Open Database"}, "ground_state": {"method": "r²SCAN+rVV10", "program": "dft", "energy_above_hull_meV_per_atom": 39, "magnetic_order": "ferromagnetic", "kind_of_order_is_decided_in_this_method": false}, "notes_on_the_results": {"notes": ["Those differ slightly, which adds to the error of any difference between the runs, and can by itself fail a check.", "The fit is too poor for any of the figures below to be given as a value. Such a misfit comes from couplings of more than two spins, from orbitals that are filled differently in different orders, or from longer couplings than could be fitted.", "They are fitted to E = −Σ J e·e over pairs of unit vectors, so a positive J favours parallel spins. There are 2 couplings, out to 9.4 Å, which take in those of longer bonds. The fit misses the energies by 1.2 meV per spin, where those energies span 8.5 meV per spin. The spins are Tc 1.0 μB, by the orders' net moments.", "The chief couplings in meV, each with the first atom's number of such neighbours: Tc–Tc +0.99 (8 at 8.92 Å), −1.17 (4 at 9.36 Å).", "All of one atom's couplings add up to: Tc +3.20 meV.", "Cooled in UppASD, the model ends in a spiral or canted state, 0.74 meV per spin below this order. That gain is 31.8% of the cooled state's energy. In that state the Tc–Tc pairs at 8.92 Å that are parallel in this order have a mean cosine of 0.00, and the Tc–Tc pairs at 9.36 Å that are parallel in this order have a mean cosine of −1.00. The gain is under twice what the fit misses its own energies by, so it doesn't show which state is really lower.", "In a classical Monte Carlo (UppASD) the cooled state orders at 6.9 K, against 18 K in mean field. That state isn't the collinear order that was calculated. In one direction its order has next to no stiffness, since its layers or chains are hardly coupled or since couplings cancel, and a lone layer or chain of such spins never quite orders. So the Monte Carlo's figure is only an estimate: the temperature at which the order spreads across the finite sample that was simulated, or across one of its layers. Whether and where the real crystal orders would depend on its anisotropy and on quantum fluctuations, which are left out. The Curie–Weiss temperature is +12 K for these classical spins.", "The remaining notes are on the crystal's structure and ground state.", "The magnetic order is undecided, since the lowest states are too close to rank with confidence.", "A distortion to a lower symmetry strains the crystal by up to 1.2% and shifts atoms by up to 0.09 Å, which is averaged out in the structure that is given."]}, "run_times": {"this_property": ["r²SCAN+rVV10 single point, 4 runs (110 atoms, spin-polarised): from 18 s (32 k-points) to 46 s (24 k-points) on 16 vCPUs, summing to 2.0 min.", "r²SCAN+rVV10 single point, 2 runs (110 atoms, 3×3×3 k-mesh, spin-polarised): 32 to 40 s each on 16 vCPUs (AMD EPYC).", "UppASD, classical Heisenberg Monte Carlo temperature scan with the model's ground state (2 spins and 12 couplings per cell, supercells of some thousands of spins): 26 s on 16 vCPUs (AMD EPYC).", "Together these used 59 vCPU-minutes."]}}